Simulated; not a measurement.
{"formula": "MnPd4Al", "space_group": "C2/m", "property": "magnetocrystalline anisotropy and orbital moments", "method": {"name": "r²SCAN with spin–orbit coupling, in the projected form, by second variation, summed by tetrahedra", "program": "dft", "known_error": "On 20 ferromagnetic metals in our tests, given their measured structures and orders, it had the measured easy direction for 16 and the anisotropy constant within a factor of two for 10, but another order can reverse its sign. r²SCAN has no unique form for spins that can tilt. On 60 random magnets with small cells, in the DFT code but with smearing, older PAW data and coarser k-meshes, the spin–orbit part in its multicollinear form, which we trust less, differed from the projected form's by a median of 21%, and had the other sign for 6. In the projected form, second variation came within 10% of self-consistent runs for 56 of the 58 of those that had both."}, "notes": ["The anisotropy is for 0 K, and includes the dipolar energy. We haven't tested the orbital moments against measurements.", "The remaining notes are on the crystal's structure and ground state.", "r²SCAN can give a metal moments that are too large, or that the real one lacks, and can choose the wrong order."], "caution": "The crystal's structure or ground state is in some doubt; see the notes after the results.", "structure": {"cell": {"a": 10.65, "b": 2.905, "c": 5.889, "beta": 105.91}, "sites": [["Mn", "2a", 0, 0, 0], ["Pd", "4i", 0.3439, 0, 0.1798], ["Pd", "4i", 0.3476, 0, 0.6654], ["Al", "2c", 0, 0, 0.5]], "relaxed_in": "r²SCAN", "starting_structure": "a calculated one from the Alexandria database"}, "values": {"anisotropy_constant_MJ_per_m3": 0.21, "anisotropy_energy_meV_per_magnetic_atom": 0.12, "easy_axis": "[0.01 −0.27 1]", "hard_axis": "[−0.09 1 0.02]", "direction_is_clear_of_the_k_point_error": true, "orbital_moments_μB": {"spins along [0.01 −0.27 1]": {"Mn": 0.014}, "spins along [0.88 1 0.48]": {"Mn": 0.014}}}, "ground_state": {"method": "r²SCAN", "program": "dft", "energy_above_hull_meV_per_atom": 31, "magnetic_order": "antiferromagnetic"}, "notes_on_the_results": {"notes": ["In the calculated order, spins are opposed in all of the Mn–Mn pairs at 2.91 Å. The real crystal's pattern can be another.", "Spin–orbit coupling is added to the collinear state by second variation. In r²SCAN the spin moments within atomic spheres are Mn ±4.06 μB.", "The easiest direction is [0.01 −0.27 1]. Spins along [0.88 1 0.48] cost 0.116 meV per magnetic atom more, and along [−0.09 1 0.02], the hardest, 0.232. The barrier between the first two is K = 0.212 MJ/m³, to within about 0.012 from the k-points and how they are summed. The order has less symmetry than the crystal, and this is for the domain whose spins are reversed by the shortest step along [110] and kept by that along [1 −1 0].", "In meV per magnetic atom, the energy along [0.88 1 0.48] less that along [0.01 −0.27 1] is made of +0.105 from spin–orbit coupling in second variation with smearing, +0.005 from removing the smearing and +0.007 from the dipolar fields between the atoms (without a sample's shape). Half the change in each element's spin–orbit energy is Mn +0.057, Pd +0.053, Al +0.000. That splits what two elements cause together equally between them, and would add up to the first part if second order were exact.", "Orbital moments are means over a site's atoms, projected on orthogonalised (Löwdin) atomic orbitals, in second variation, and positive where parallel to the atom's spin.", "The dipolar part is summed over the spin density of the run without spin–orbit coupling. It leaves out each atom's field on itself, taking an atom to be all the points that lie nearest to it. With touching spheres as the atoms, it would be +0.006 meV per magnetic atom, in place of +0.007.", "In its projected form, r²SCAN sees the spin density only along the direction that is being tested, so a tilt of the spins away from that direction has no exchange field.", "The finest k-mesh has 2,016 points. The directions' energies are summed on it by tetrahedra, which have no smearing but converge more slowly with the k-mesh. The density, the spin and orbital moments and the elements' shares have a Gaussian smearing of 0.1 eV. The PAW data and the cutoff, of 528 eV, are the defaults of the DFT code.", "The remaining notes are on the crystal's structure and ground state.", "In its magnetic order, a distortion strains the crystal by up to 0.2%, which is averaged out in the structure that is given."]}, "run_times": {"this_property": ["r²SCAN single point (12 atoms, 252 k-points, spin-polarised): 14 s on 16 vCPUs (Intel Xeon).", "NumPy and SciPy, dipolar sum over the spin density: 2 s on 16 vCPUs (Intel Xeon).", "r²SCAN single point with force-theorem magnetic anisotropy, continued from the converged state (12 atoms, 252 k-points, 2,016-point k-mesh for the non-self-consistent bands, spin-polarised): 5.1 min on 16 vCPUs (Intel Xeon).", "Together these used 85 vCPU-minutes."]}}